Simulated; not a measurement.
{"fragment": "Ir(C2H4)F5", "formula": "IrC2H4F5", "face": "IrAl(110)", "about": "Part of a network of reactions for the thermal atomic layer deposition of IrAl on itself. The slab was cut from the crystal at rev-vdW-DF2's lattice (a = 3.006 Å), and is 6.5 Å thick, with its lowest 50% of atoms held and Al and Ir outermost. In rev-vdW-DF2 it had the lowest surface energy, by only 1 to 3%, of 8 endings of 5 low-index faces that aren't polar, each in its smallest cell, at chemical potentials midway between those of the film's equilibria with its two neighbouring solids. In rev-vdW-DF2's tests of this slab with Cl, CO and an adatom, a finer k-mesh than the energies' moved an energy of adsorption by up to 0.04 eV (2.2%), a wider cell (where the site was the same) by 0.02 eV (1.0%), and more held layers by 0.08 eV (4.1%), where the percentages are of those energies' mean size.", "method": "Plane-wave PAW DFT. rev-vdW-DF2 made the structures and vibrations, from starts that learned potentials proposed, and r²SCAN+rVV10, optB88-vdW and RPBE are single points on those structures. optB88-vdW is close kin to rev-vdW-DF2, so their agreement shows little, and RPBE has no dispersion, so it binds large fragments too weakly. A star marks what is adsorbed. Each fragment is alone in its cell on a clean face, where a film that grows is crowded and rough. Energies are electronic, with no zero-point energy unless they say so. The slab is Al32Ir32, with its lowest 32 atoms held, in a cell of 1.02 nm² by 25 Å, with a dipole correction. Its k-mesh is 2×2 shifted for structures and 3×3 for energies, which are extrapolated from a Gaussian smearing of 0.2 eV. Each energy had a search for lower electronic states. rev-vdW-DF2's also tested for a magnet, and the other methods have spin only where it found one. Free molecules and solids were relaxed in rev-vdW-DF2 too, in cells and meshes of their own, and each method has one cutoff for them and the slab. Atoms count as bonded within 1.22 times the sum of their covalent radii plus 0.1 Å, and hollows of different stacking aren't told apart. Wavenumbers are with the slab held still, so by the reduced mass the stretch of a bond to one of its atoms is too low, by up to about half where that atom is much the lighter.", "search": "The learned potential PET-MAD relaxed 112 starts, which were made by docking it at random sites. It then tried 96 changes to the lowest. Another learned potential relaxed 144 more starts. DFT relaxed 5 of the proposed structures.", "known_errors": ["Against 9 binding energies of H, O and small molecules on Ru, Rh and Ir, derived from measurements, the mean absolute error was 0.33 eV (29% of the mean size) in rev-vdW-DF2, 0.49 (43%) in r²SCAN+rVV10, 0.33 (29%) in optB88-vdW and 0.29 (25%) in RPBE. In rev-vdW-DF2, all of them were too strong. RPBE's error is mostly that of NH₃ and two alkanes, which it binds too weakly or not at all. In rev-vdW-DF2, 7 differences between them of over 0.2 eV (0.61 on average) were 25% off, and 100% had the right sign. So rev-vdW-DF2 missed our pass mark (0.2 eV and 25%, with differences under 50% off and 85% right in sign). Trends between faces are barely tested. No measured case had a halogen, a precursor or a large ligand, or was on Mo or a compound.", "In all 26 whole reactions that were checked against tabulated enthalpies (of metal halides, carbonyls and RuO₄), all four methods put the way from the gaseous precursor to the film too far uphill, by a mean 1.6 to 1.9 eV a molecule (47% to 57% of the mean size). Their spread doesn't show this error, and how it's shared among the steps is unknown.", "A random 75 early fragments were searched again, about three times as hard and from another seed. In rev-vdW-DF2 that found a state over 0.1 eV lower (3% of a mean formation energy) in 6 of them, by at most 0.8 eV. The larger ones among them had had about 50 to 65 starts on PET-MAD, where later ones have 112."], "first_starts_that_became_something_else_on_PET-MAD": {"Ir(C2H4)F4* + F*": 47, "Ir(C2H4)F3* + 2 F*": 10, "Ir(C2H4)F2* + 3 F*": 4, "Ir(CH2CH)F4* + F* + H*": 1, "others": 1}, "formation_energy_eV": {"reaction": "Ir(solid) + 2 CH4(g) + 5 HF(g) → Ir(C2H4)F5* + 4.5 H2(g)", "rev-vdW-DF2": 2.53, "r²SCAN+rVV10": 2.31, "optB88-vdW": 1.8, "RPBE": 4.18, "range": "2.38 eV, 88% of their mean size (0.73 eV without RPBE)", "signs": "agree"}, "in_rev-vdW-DF2": {"bonded": "F to 1 Al (×3)", "bonds_to_the_slab_Å": {"F8–Al(s)": [1.79], "F11–Al(s)": [1.8], "F12–Al(s)": [1.81]}, "own_bonds_Å": {"Ir1–C2": 2.11, "Ir1–C5": 2.13, "C2–C5": 1.41, "Ir1–F8": 2.14, "Ir1–F9": 1.9, "Ir1–F10": 1.9, "Ir1–F11": 2.28, "Ir1–F12": 2.2}, "bader_charge_e": -1.77, "bader_charges_e": {"Ir1": 1.51, "C2": -0.04, "C5": -0.06, "F8": -0.8, "F9": -0.52, "F10": -0.52, "F11": -0.82, "F12": -0.8}, "work_function_eV": {"clean": 5.22, "with_it": 5.59}, "largest_move_of_a_slab_atom_Å": 0.31, "poses_and_their_eV_above_it_on_the_structures_mesh": [["F to 1 Al (×3)", 0.0], ["F to 1 Al (×2); F to 1 Ir", 0.23]], "structure_Å": "Ir1 0.00 0.00 2.86; C2 1.45 -0.15 4.39; H3 1.00 0.29 5.28; H4 1.75 -1.20 4.47; C5 1.96 0.66 3.36; H6 1.93 1.75 3.44; H7 2.70 0.25 2.67; F8 -1.92 -0.14 1.92; F9 -0.55 -1.64 3.65; F10 -1.01 1.08 4.05; F11 1.26 -1.67 1.95; F12 -0.01 2.04 2.03; Al(s) -2.07 0.08 0.16; Al(s) 1.44 -2.36 0.30; Al(s) -0.27 2.56 0.31"}, "doubts": ["Some of these results are doubtful; see the notes after them."], "notes_on_the_results": {"doubts": ["In DFT 1 of its 5 starts didn't stay whole, and the lowest of those became Ir(C2H4)F4* + F*, so this minimum may be a high and short-lived one, whose energy is no guide to how strongly the face binds it."]}, "run_times": ["a search for a fragment's poses with the learned potential PET-MAD (76 atoms): 701 s on 16 vCPUs (Intel Xeon).", "relaxations with a learned potential, and not DFT (76 atoms): 18 s on one shared H100.", "rev-vdW-DF2 relaxation of a slab, 6 runs (64 to 76 atoms): 18 to 321 s each on 16 vCPUs (AMD EPYC, Intel Xeon).", "rev-vdW-DF2 single point on a slab, with a search for lower electronic states, 3 runs (64 to 76 atoms): 13 to 237 s each on 16 vCPUs (AMD EPYC).", "r²SCAN+rVV10 single point on a slab, with a search for lower electronic states, 2 runs (64 to 76 atoms): 79 to 232 s each on 16 vCPUs (AMD EPYC, Intel Xeon).", "optB88-vdW single point on a slab, with a search for lower electronic states, 2 runs (64 to 76 atoms): 30 to 181 s each on 16 vCPUs (AMD EPYC, Intel Xeon).", "RPBE single point on a slab, with a search for lower electronic states, 2 runs (64 to 76 atoms): 19 to 25 s each on 16 vCPUs (AMD EPYC).", "rev-vdW-DF2 force constants of an adsorbate by finite differences in the DFT code, 2 runs (76 atoms): 302 to 1,151 s each on 16 vCPUs (AMD EPYC, Intel Xeon)."]}